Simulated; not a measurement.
{"formula": "BaUTiO6", "space_group": "P2_1/c", "property": "spin–orbit splittings at the band edges", "method": {"name": "r²SCAN with spin–orbit coupling", "program": "dft", "known_error": "In our tests on 11 semiconductors with no atom heavier than tellurium, r²SCAN's split-off energies were typically 5% under the measured ones (in Carrier and Wei, arXiv:cond-mat/0403409), while its gaps are usually too narrow, and its spin splittings have had only one test against measurement (Sakano et al., arXiv:1205.3005)."}, "notes": ["The bands, and so the gap, were made self-consistent with spin–orbit coupling, with no atom moved.", "The crystal has an inversion, which with time reversal keeps every level twofold, so no band's spins are split.", "Coordinates of k are in the reciprocal axes of the conventional cell.", "The remaining notes are on the crystal's structure and ground state.", "Where empty 5f levels set the gap, that in r²SCAN can be far narrower than a hybrid functional's, and we haven't tested it against measurement.", "With spin–orbit coupling a gap in r²SCAN is usually too narrow, so it needn't be nearer the real one than the gap without."], "caution": "The crystal's structure or ground state is in some doubt; see the notes after the results.", "structure": {"cell": {"a": 6.489, "b": 8.605, "c": 10.25, "beta": 103.37}, "sites": [["Ba", "4e", 0.0374, 0.2335, 0.3418], ["U", "4e", 0.4764, 0.0178, 0.178], ["Ti", "4e", 0.3857, 0.6515, 0.951], ["O", "4e", 0.1214, 0.6613, 0.9475], ["O", "4e", 0.1861, 0.0418, 0.1271], ["O", "4e", 0.2332, 0.0099, 0.7635], ["O", "4e", 0.4169, 0.7151, 0.7774], ["O", "4e", 0.4266, 0.0612, 0.3875], ["O", "4e", 0.4903, 0.1509, 0.9868]], "relaxed_in": "r²SCAN", "starting_structure": "a measured one from the Crystallography Open Database"}, "values": {"r²SCAN_gap_without_the_coupling_eV": 2.31, "r²SCAN_gap_with_the_coupling_eV": 1.99, "valence_top_at": "Γ", "conduction_bottom_at": "near k = (0.42, 0, 0.33)", "valence_spin_splitting_meV": 0, "valence_spin_splitting_coefficient_α_eV_Å": 0, "conduction_spin_splitting_meV": 0, "conduction_spin_splitting_coefficient_α_eV_Å": 0}, "ground_state": {"method": "r²SCAN", "program": "dft", "energy_above_hull_meV_per_atom": 0, "magnetic_order": "none"}, "notes_on_the_results": {"notes": ["Without the coupling, neither edge is a threefold level that lies clear of the other bands, so no split-off energy is given.", "The remaining notes are on the crystal's structure and ground state.", "The ground state's band edges weren't searched for again with spin–orbit coupling, so its gap with that may be too wide."]}, "run_times": {"this_property": ["r²SCAN+SOC single point with band energies (36 atoms, 24 k-points, with a search for the band edges over many further k-points): 51 s on 16 vCPUs (AMD EPYC)."]}}